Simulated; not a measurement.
{"formula": "BaSrAs6", "space_group": "Cm", "property": "band gap", "method": {"name": "HSE06, without phonons or spin–orbit coupling", "program": "dft", "known_error": "In our tests HSE06 closed several narrow gaps, of up to 0.3 eV, and an optical one of 0.75 eV. A zero can also be false where the real crystal has a lower symmetry."}, "values": {"band_gap_eV": 0.0}, "structure": {"cell": {"a": 9.909, "b": 7.727, "c": 5.959, "beta": 112.95}, "sites": [["Ba", "2a", 0, 0, 0], ["Sr", "2a", 0.3268, 0, 0.6703], ["As", "2a", 0.664, 0, 0.1252], ["As", "2a", 0.6623, 0, 0.5406], ["As", "4b", 0.0244, 0.2366, 0.5279], ["As", "4b", 0.3027, 0.2302, 0.152]], "relaxed_in": "r²SCAN+rVV10", "starting_structure": "a calculated one from the Open Quantum Materials Database"}, "ground_state": {"method": "r²SCAN+rVV10", "program": "dft", "energy_above_hull_meV_per_atom": 8, "band_gap_eV": 0.0, "magnetic_order": "none"}, "notes_on_the_results": {"notes": ["The bands touch, cross or nearly do, so any gap is under 0.05 eV.", "The band edges aren't followed once the gap has closed, so how far the bands overlap or have crossed is unknown."]}, "run_times": {"this_property": ["HSE06 single point with band energies (8 atoms, 75 k-points, bands at 7 k-points): 38 s on 16 vCPUs (AMD EPYC)."]}}